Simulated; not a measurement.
{"formula": "Sr4Nb3O10(PO4)", "space_group": "P1", "property": "relaxed structure and formation energy", "method": {"name": "r²SCAN", "program": "dft", "known_error": "On oxides and halides in our tests, it missed measured formation enthalpies by 0.07 eV per atom and volumes by 1% on average. Its competing phases and elements may have used any of our builds. Put on one zero, their energies agreed within 0.13 meV per atom in nine of ten, but about one magnetic run in fifty ended in another state."}, "notes": ["The hull is built from a list of measured and predicted phases of these elements, in the same method. Most of those were relaxed by a learned potential and then loosely by DFT, which in a few left the potential's cell as it was.", "In our tests the cohesive energies of 22 transition metals missed by 0.4 eV per atom on average, and a compound carries its elements' errors in proportion.", "A label such as Sr1 counts that element's sites, in the structure's order.", "The gap in r²SCAN is typically 20 to 30% too narrow, by our tests."], "caution": "Some of these results are doubtful; see the notes after them.", "values": {"formation_energy_eV_per_atom": -3.112, "energy_above_hull_meV_per_atom": 63, "cohesive_energy_eV_per_atom": 6.28, "band_gap_eV": 2.51, "gap_is_direct": false, "least_direct_gap_eV": 3.17, "density_g_per_cm3": 4.88, "volume_Å3_per_atom": 13.66, "magnetic_order": "none", "dimensions_of_bonding": 3, "is_polar": true, "nearest_neighbours_Å": {"P–O": 1.51, "Nb–O": 1.81, "Sr–O": 2.44}, "neighbours": {"Sr1": "12 O at 2.53 to 3.31 Å [distorted SrO₁₂ cuboctahedron]", "Sr2": "11 O at 2.59 to 3.14 Å [1 more O at 3.31 Å]", "Sr3": "8 O (6 at 2.46 to 2.62 and 2 at 3.17 to 3.26 Å) [2 more O at 3.72 to 3.74 Å]", "Sr4": "8 O at 2.44 to 2.85 Å [2 more O at 3.43 to 3.49 Å]", "Nb1, Nb2 and Nb3": "6 O at 1.81 to 2.22 Å [NbO₆ octahedron, uneven bonds, angles 77 to 103°]", "P": "4 O (1 at 1.51, 2 at 1.54 and 1 at 1.59 Å)", "O1 and O9": "2 Nb at 1.94 to 2.16 Å (155 to 169° apart) and 3 Sr at 2.56 to 3.14 Å", "O2": "2 Nb at 1.92 and 2.18 Å (168° apart) and 3 Sr (1 at 2.70, 1 at 2.90 and 1 at 3.00 Å)", "O3": "2 Nb at 1.96 and 2.15 Å (165° apart) and 3 Sr (1 at 2.59, 1 at 3.17 and 1 at 3.26 Å)", "O4 and O5": "1 P at 1.54 Å and 3 Sr at 2.44 to 2.68 Å", "O6 and O13": "1 Nb at 1.81 to 1.84 Å and 3 Sr at 2.46 to 3.03 Å", "O7": "1 P at 1.59 Å, 1 Nb at 2.09 Å (P–O–Nb 135°) and 2 Sr at 2.66 and 2.68 Å", "O8": "2 Nb at 1.92 and 2.18 Å (163° apart) and 4 Sr (2 at 2.64 to 2.71 and 2 at 3.11 to 3.31 Å)", "O10 and O11": "2 Nb (1 at 1.87 to 1.91 and 1 at 2.17 to 2.22 Å) (160 to 175° apart) and 2 Sr at 2.63 to 2.79 Å", "O12": "1 Nb at 1.83 Å and 3 Sr (1 at 2.51, 1 at 2.53 and 1 at 2.64 Å)", "O14": "1 P at 1.51 Å and 2 Sr at 2.53 and 2.65 Å"}, "shortest_distances_of_other_pairs_Å": {"Sr–P": 3.13, "Sr–Nb": 3.39, "Sr–Sr": 3.85}, "lowest_mixture_of_other_formulas": [{"formula": "Sr2Nb2O7", "space_group": "Cmc2_1", "share_of_atoms": 0.5, "formation_energy_eV_per_atom": -3.201, "structure_is_from": "the Materials Project"}, {"formula": "Sr3(PO4)2", "space_group": "R-3m", "share_of_atoms": 0.295, "formation_energy_eV_per_atom": -3.162, "structure_is_from": "the Materials Project"}, {"formula": "SrNb2O6", "space_group": "P2_1/c", "share_of_atoms": 0.204, "formation_energy_eV_per_atom": -3.131, "structure_is_from": "the Materials Project"}], "energy_above_that_mixture_meV_per_atom": 63}, "structure": {"cell": {"a": 4.077, "b": 5.676, "c": 13.173, "alpha": 95.18, "beta": 97.87, "gamma": 90.85}, "sites": [["Sr", "1a", 0, 0, 0], ["Sr", "1a", 0.1244, 0.5549, 0.2396], ["Sr", "1a", 0.2796, 0.0986, 0.5546], ["Sr", "1a", 0.8257, 0.6454, 0.7341], ["Nb", "1a", 0.5156, 0.4924, 0.0153], ["Nb", "1a", 0.6072, 0.0443, 0.2371], ["Nb", "1a", 0.7545, 0.5876, 0.4595], ["P", "1a", 0.2826, 0.1394, 0.7929], ["O", "1a", 0.0473, 0.4723, 0.027], ["O", "1a", 0.1327, 1.0246, 0.2225], ["O", "1a", 0.2208, 0.5829, 0.4386], ["O", "1a", 0.3169, 0.3544, 0.7314], ["O", "1a", 0.3653, 0.9165, 0.7265], ["O", "1a", 0.5304, 0.6982, 0.9186], ["O", "1a", 0.4671, 0.1961, 0.9069], ["O", "1a", 0.5918, 0.7194, 0.1339], ["O", "1a", 0.593, 0.2043, 0.1085], ["O", "1a", 0.6811, 0.8183, 0.3365], ["O", "1a", 0.6673, 0.3319, 0.32], ["O", "1a", 0.7776, 0.8385, 0.5576], ["O", "1a", 0.769, 0.3538, 0.5476], ["O", "1a", 0.9335, 0.0895, 0.814]], "relaxed_in": "r²SCAN", "before_relaxation": {"source": "a calculated one from the Materials Project", "space_group": "P1", "cell": {"a": 4.07, "b": 5.788, "c": 13.324, "alpha": 93.72, "beta": 98.46, "gamma": 90.18}, "sites": [["Sr", "1a", 0, 0, 0], ["Sr", "1a", 0.1105, 0.521, 0.2281], ["Sr", "1a", 0.2792, 0.1215, 0.5519], ["Sr", "1a", 0.8507, 0.6325, 0.7338], ["Nb", "1a", 0.5039, 0.4949, 0.0017], ["Nb", "1a", 0.611, 0.0229, 0.2323], ["Nb", "1a", 0.7247, 0.5817, 0.4514], ["P", "1a", 0.2945, 0.125, 0.7893], ["O", "1a", 0.0108, 0.4611, 0.016], ["O", "1a", 0.1049, 0.9981, 0.2134], ["O", "1a", 0.2114, 0.5515, 0.4288], ["O", "1a", 0.3363, 0.3419, 0.7298], ["O", "1a", 0.3744, 0.9119, 0.7196], ["O", "1a", 0.4469, 0.6726, 0.8928], ["O", "1a", 0.471, 0.1735, 0.9064], ["O", "1a", 0.5532, 0.7534, 0.1016], ["O", "1a", 0.5604, 0.242, 0.1204], ["O", "1a", 0.6496, 0.7346, 0.3064], ["O", "1a", 0.6637, 0.2577, 0.3353], ["O", "1a", 0.7657, 0.8574, 0.5303], ["O", "1a", 0.7742, 0.3783, 0.557], ["O", "1a", 0.9399, 0.0798, 0.8091]]}}, "notes_on_the_results": {"notes": ["DFT reaches this structure both by itself and after a learned potential has taken the relaxation's first steps. No distortion of lower symmetry was looked for, except any that an order of spins or orbitals brings, so the crystal may be unstable against one.", "The crystal's relaxation moved far from the starting structure.", "Through its 8 to 12 O, each Sr shares faces with 0 to 4 Sr and 0 to 6 Nb, edges with 0 to 7 Sr, 0 to 4 Nb and 0 to 1 P, and corners with 1 to 7 Sr, 0 to 1 Nb and 0 to 3 P. Through its 6 O, Nb1 shares faces with 5 Sr, an edge with 1 Sr, and corners with 1 Sr, 4 Nb (Nb–O–Nb 155 to 169°) and 1 P. Through its 6 O, Nb2 shares faces with 5 Sr, an edge with 1 Sr, and corners with 6 Nb (Nb–O–Nb 155 to 175°). Through its 6 O, Nb3 shares faces with 2 Sr, edges with 5 Sr, and corners with 4 Nb (Nb–O–Nb 160 to 175°). Through its 4 O, P shares edges with 3 Sr, and corners with 4 Sr and 1 Nb.", "The formation energy is relative to fcc Sr (ferromagnetic in r²SCAN, unlike the real metal; the moments lower that metal by about 8 meV per Sr atom), bcc Nb, black P (measured enthalpies usually start from red P or else from white P, which lies higher) and O₂ molecules.", "Another structure of this formula, one from the Materials Project in space group P1 too but with its atoms arranged differently, lies 22 meV per atom above the crystal.", "No moments survive from a start with parallel spins.", "The band gap is indirect, from the zone-boundary point k = (0.5, 0, −0.5) to Γ. The least direct gap lies at Γ. Here k is in the reciprocal axes of the conventional cell."]}, "run_times": {"relaxation_and_ground_state": ["The learned potential PET-MAD, first guess at the structure, which DFT may not use (22 atoms): 18 s on 4 vCPUs (AMD EPYC).", "r²SCAN single point, 3 runs (22 atoms): from 13 s (36 k-points, spin-polarised) to 21 s (140 k-points) on 16 vCPUs (AMD EPYC), summing to 48 s.", "r²SCAN relaxation, 2 runs (22 atoms): 17 s (24 k-points, 8 steps) and 21 s (36 k-points, 9 steps) on 16 vCPUs (AMD EPYC).", "r²SCAN single point with band energies, 2 runs (22 atoms, 36 k-points): 14 s (bands at 37 k-points) and 26 s (bands at 126 k-points) on 16 vCPUs (AMD EPYC).", "Together these used 35 vCPU-minutes."]}}